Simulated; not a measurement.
{"material": "amorphous SiO₂/largely crystalline HfO₂ with an oxide layer of Tb", "family": "dipole layers between amorphous silica and largely crystalline hafnia", "design": {"dopant": "Tb", "codopant": null, "share": 50}, "added_cations_1e14_per_cm2": {"Tb": 7.26}, "method": "Learned potentials made this structure. NEP89 quenched the two films, and PET-MAD relaxed them, and then, with every mass set to 25 u, melted the middle of the stack at 5000 K, held it at 3200 K for 4.5 ps, cooled it to 1400 K in 9 ps and then to 100 K, and relaxed it. r²SCAN in our DFT code at 500 eV (PAW, Γ point, dipole correction) then relaxed it for up to 12 steps, towards 0.12 eV/Å. Atoms tagged 0 stayed where the potentials put them, and those tagged 2 moved as one body. The undoped stacks' and crystalline oxides' values were calculated beforehand in our DFT code, with the same PAW files. A threshold shift is the vacuum step of a blank, which is the same stack with a layer of HfO₂, less this stack's. The learned potential is poor for open 4f shells, so it melted Y in place of Tb, and only the DFT relaxation tells the two apart. There Tb is trivalent, with its 4f electrons held in the core, so their levels are left out of the gap.", "check_against_measurements": "This method missed its check: for six elements, differences between mean shifts were 0.32 V off, where 0.25 was allowed and predicting no change gives 0.44. That supports a large change's direction, and not its size. The other quantities are unchecked. No measured shift was compared for Tb.", "limits": "There is no silicon channel, gate metal or fixed charge, and the layer was put at the interface by hand. The potentials have no explicit long-range electrostatics. PET-MAD's energies favour large dipoles more than r²SCAN's do, so it probably exaggerates differences between layers. The slab's free faces can set its gap. The melt's height is fixed by an assumed volume for each oxide, which the added thickness mostly repeats.", "note": "This is one small glass. Its step scatters from glass to glass by 0.6 to 1.2 V, depending on the layer, so only the mean of many is a prediction. A state's shares are as our DFT code divides it among the atoms, and another division would give other shares.", "caution": "Some of these results are doubtful; see the notes after them.", "zero_of_the_shifts": "The blank only adds HfO₂ to HfO₂, which should shift nothing, yet its vacuum step lies 0.26 ± 0.05 V from that of the stack with no layer, for an unknown cause. So the zero of these shifts is unsure by about that much, and those from the blank were mostly more negative than the measured ones.", "threshold_shift_of_all_cells_V": {"mean": -0.387, "standard_error": 0.08, "cells": 128, "mean_from_the_stack_with_no_layer": -0.123}, "r2SCAN": {"vacuum_step_hafnia_less_silica_eV": -2.51, "slab_gap_eV": 3.459, "highest_filled_state_shares": {"O": 0.96, "Si": 0.03, "Hf": 0.0, "Tb": 0.01}, "lowest_empty_state_shares": {"O": 0.39, "Si": 0.0, "Hf": 0.61, "Tb": 0.0}, "threshold_shift_V": 0.892, "largest_force_left_eV_per_angstrom": 0.106, "dopants": {"Tb": {"effective_coordination_number": 5.11, "oxygen_bond_angstrom": 2.275, "share_of_its_oxygens_on_Si": 0.53, "share_of_its_oxygens_on_Hf": 0.53}}, "Si_O_Si_bridges": 40, "oxygens_on_one_Si": 16, "O_O_bonds": 0}, "structure_from_the_learned_potentials": {"cell_angstrom": [10.5, 10.5, 29.0], "elements": "O O O O Si O Si O O O O O Si O O Si Si Si O Si Si O O O Si O Si O O Si O O O Si O O O O O Si Si O O Si O O O O O Si Si O O O O O O Si Si O Si O O O Si Si O O Si O O Si O O Hf Hf O O O O O O O O O Hf Hf O Hf O Hf Hf Hf Hf O O Hf O Hf O O O O O O O O Hf Hf O Hf Hf Hf O O O Hf O O O O O O Hf O Hf O O O O O O Hf Hf O O O Hf O O O O Hf Hf O Tb O O O Tb O O Tb O O Tb Tb Tb O Tb O O Tb O", "tags": "10110000110111101011100100001110110111110001000101110100000011100101001011211212112221121211122221221211121222221122222121121111121221211112221211111111111111111111", "positions_angstrom": [[4.271, 8.087, 10.011], [8.443, 6.073, 7.623], [6.556, 4.649, 12.012], [5.353, 9.856, 11.747], [9.724, 2.888, 8.105], [2.887, 0.908, 7.809], [4.263, 3.494, 6.777], [10.034, 6.24, 5.613], [0.919, 9.364, 9.843], [1.513, 10.012, 12.187], [4.219, 4.968, 6.11], [10.098, 6.741, 9.929], [3.484, 1.736, 9.102], [5.104, 5.579, 9.942], [8.805, 4.838, 13.426], [7.697, 0.242, 5.634], [3.879, 0.527, 15.701], [8.454, 5.959, 5.99], [4.45, 6.974, 14.898], [4.316, 5.489, 15.524], [6.404, 5.812, 10.891], [3.634, 6.554, 7.972], [2.22, 6.694, 5.808], [10.21, 0.955, 11.122], [1.938, 1.7, 6.723], [7.77, 4.581, 5.4], [6.352, 8.117, 5.894], [4.83, 7.526, 5.75], [7.775, 5.653, 10.031], [5.976, 0.291, 10.562], [8.724, 3.029, 11.718], [3.028, 2.708, 6.021], [8.918, 8.924, 8.875], [9.127, 5.742, 9.102], [8.655, 2.882, 6.917], [8.962, 1.986, 9.225], [6.52, 9.796, 9.461], [3.19, 5.689, 16.732], [2.243, 1.357, 10.196], [8.803, 1.724, 10.801], [7.491, 9.409, 8.277], [9.236, 10.458, 5.191], [0.541, 7.594, 7.708], [1.168, 0.252, 10.822], [6.641, 9.567, 5.162], [3.904, 3.24, 8.369], [10.012, 4.357, 8.739], [4.849, 1.266, 9.884], [6.643, 8.289, 7.477], [3.831, 6.554, 9.571], [7.739, 3.832, 12.767], [3.521, 8.038, 12.493], [7.672, 0.173, 7.268], [7.777, 3.86, 17.843], [0.144, 10.117, 7.476], [0.609, 8.67, 5.307], [5.844, 3.1, 6.606], [0.024, 8.908, 8.556], [0.727, 7.261, 6.108], [7.322, 1.73, 5.082], [9.803, 5.79, 14.249], [3.828, 4.052, 14.962], [2.49, 6.198, 10.364], [1.306, 0.767, 5.551], [0.179, 10.134, 5.845], [4.804, 8.28, 11.547], [0.671, 2.4, 7.524], [9.243, 10.417, 13.746], [3.73, 6.478, 6.374], [7.495, 7.1, 5.348], [2.938, 0.245, 14.427], [7.357, 3.101, 5.989], [0.42, 2.051, 15.794], [5.178, 0.26, 18.31], [7.441, 7.162, 23.49], [3.713, 1.859, 18.686], [2.256, 5.344, 20.077], [8.589, 1.912, 23.918], [10.312, 7.073, 13.28], [8.915, 3.663, 22.105], [10.268, 2.006, 20.247], [7.56, 1.783, 19.442], [3.338, 5.408, 23.915], [0.941, 3.659, 21.912], [0.902, 8.911, 23.87], [0.892, 0.326, 19.818], [9.193, 8.738, 18.308], [8.59, 8.91, 23.918], [6.547, 3.539, 19.628], [6.19, 3.664, 21.905], [4.017, 8.98, 18.358], [9.319, 8.59, 14.593], [1.071, 7.022, 19.843], [7.441, 3.662, 23.491], [3.344, 8.915, 23.914], [6.148, 8.913, 23.859], [4.78, 8.914, 22.384], [2.727, 7.46, 18.833], [10.032, 8.912, 22.396], [3.344, 1.912, 23.914], [10.23, 5.373, 20.241], [3.66, 3.662, 22.097], [7.756, 1.561, 16.056], [10.352, 7.039, 18.245], [0.076, 8.873, 20.208], [3.665, 7.162, 22.105], [7.799, 6.998, 18.076], [4.78, 1.914, 22.384], [7.444, 0.161, 23.491], [0.9, 1.913, 23.872], [10.032, 1.913, 22.397], [2.194, 3.66, 23.494], [6.44, 0.218, 19.844], [7.214, 8.786, 14.401], [8.913, 7.165, 22.099], [6.144, 5.413, 23.862], [2.194, 7.162, 23.495], [6.191, 7.16, 21.903], [0.943, 7.165, 21.911], [5.089, 3.504, 18.226], [3.664, 0.165, 22.098], [2.244, 1.941, 20.058], [8.686, 9.016, 16.487], [2.199, 0.162, 23.496], [2.597, 10.311, 18.863], [6.448, 7.122, 19.703], [2.592, 3.652, 18.3], [10.09, 0.092, 18.293], [5.086, 1.921, 20.296], [0.896, 5.416, 23.863], [5.219, 7.249, 18.077], [8.586, 5.415, 23.914], [4.778, 5.412, 22.386], [3.692, 5.449, 18.651], [6.148, 1.915, 23.858], [5.067, 8.86, 20.207], [5.077, 5.505, 20.167], [1.087, 3.631, 19.776], [7.618, 9.047, 19.591], [8.917, 0.162, 22.105], [0.942, 0.161, 21.915], [6.192, 0.161, 21.905], [8.996, 5.35, 18.503], [10.028, 5.415, 22.39], [5.886, 5.26, 15.995], [7.189, 0.518, 14.176], [7.043, 2.841, 13.82], [5.307, 1.061, 15.241], [3.245, 1.635, 16.711], [2.861, 8.495, 14.494], [0.532, 5.06, 14.949], [6.092, 7.242, 11.666], [0.749, 0.62, 14.165], [7.342, 0.998, 11.172], [3.932, 9.464, 16.344], [6.713, 7.331, 15.947], [9.289, 2.007, 17.382], [1.805, 3.73, 16.096], [8.809, 6.601, 15.298], [1.094, 7.438, 11.307], [0.764, 9.089, 14.991], [7.586, 5.327, 19.977], [6.166, 3.06, 15.964], [10.479, 3.924, 18.05]]}, "structure_after_r2SCAN": {"cell_angstrom": [10.5, 10.5, 29.0], "elements": "O O O O Si O Si O O O O O Si O O Si Si Si O Si Si O O O Si O Si O O Si O O O Si O O O O O Si Si O O Si O O O O O Si Si O O O O O O Si Si O Si O O O Si Si O O Si O O Si O O Hf Hf O O O O O O O O O Hf Hf O Hf O Hf Hf Hf Hf O O Hf O Hf O O O O O O O O Hf Hf O Hf Hf Hf O O O Hf O O O O O O Hf O Hf O O O O O O Hf Hf O O O Hf O O O O Hf Hf O Tb O O O Tb O O Tb O O Tb Tb Tb O Tb O O Tb O", "tags": "10110000110111101011100100001110110111110001000101110100000011100101001011211212112221121211122221221211121222221122222121121111121221211112221211111111111111111111", "positions_angstrom": [[4.229, 8.057, 10.032], [8.443, 6.073, 7.623], [6.778, 4.811, 12.128], [5.349, 9.866, 11.722], [9.724, 2.888, 8.105], [2.887, 0.908, 7.809], [4.263, 3.494, 6.777], [10.034, 6.24, 5.613], [0.945, 9.394, 9.824], [1.744, 10.129, 12.091], [4.219, 4.968, 6.11], [10.186, 6.766, 9.907], [3.496, 1.753, 9.086], [5.22, 5.591, 9.965], [9.2, 4.809, 13.358], [7.697, 0.242, 5.634], [4.515, 0.365, 15.641], [8.454, 5.959, 5.99], [5.154, 6.879, 14.721], [4.959, 5.443, 15.429], [6.522, 5.873, 10.912], [3.634, 6.554, 7.972], [2.22, 6.694, 5.808], [10.216, 0.916, 11.087], [1.938, 1.7, 6.723], [7.77, 4.581, 5.4], [6.352, 8.117, 5.894], [4.83, 7.526, 5.75], [7.863, 5.698, 10.037], [5.995, 0.315, 10.57], [8.806, 3.103, 11.545], [3.028, 2.708, 6.021], [8.916, 8.915, 8.876], [9.191, 5.772, 9.085], [8.655, 2.882, 6.917], [8.966, 1.934, 9.173], [6.541, 9.818, 9.472], [3.82, 5.786, 16.612], [2.233, 1.454, 10.151], [8.843, 1.722, 10.748], [7.491, 9.409, 8.277], [9.236, 10.458, 5.191], [0.541, 7.594, 7.708], [1.207, 0.306, 10.764], [6.641, 9.567, 5.162], [3.904, 3.24, 8.369], [10.012, 4.357, 8.739], [4.863, 1.28, 9.88], [6.643, 8.289, 7.477], [3.902, 6.494, 9.563], [8.008, 3.919, 12.716], [3.63, 7.966, 12.539], [7.672, 0.173, 7.268], [8.466, 3.859, 17.81], [0.144, 10.117, 7.476], [0.609, 8.67, 5.307], [5.844, 3.1, 6.606], [0.024, 8.908, 8.556], [0.727, 7.261, 6.108], [7.322, 1.73, 5.082], [10.227, 5.74, 14.182], [4.423, 4.003, 14.936], [2.599, 6.058, 10.377], [1.306, 0.767, 5.551], [0.179, 10.134, 5.845], [4.854, 8.29, 11.527], [0.671, 2.4, 7.524], [9.841, 10.384, 13.768], [3.73, 6.478, 6.374], [7.495, 7.1, 5.348], [3.524, -0.019, 14.432], [7.357, 3.101, 5.989], [1.056, 2.04, 15.746], [5.891, 0.25, 18.237], [8.198, 7.157, 23.405], [4.42, 1.848, 18.593], [2.98, 5.331, 19.961], [9.346, 1.908, 23.833], [10.68, 7.039, 13.223], [9.672, 3.659, 22.02], [10.989, 2.01, 20.16], [8.278, 1.778, 19.363], [4.096, 5.404, 23.831], [1.699, 3.655, 21.828], [1.66, 8.907, 23.786], [1.587, 0.315, 19.727], [9.88, 8.727, 18.215], [9.348, 8.906, 23.834], [7.258, 3.545, 19.551], [6.947, 3.66, 21.821], [4.727, 8.967, 18.344], [9.832, 8.558, 14.559], [1.778, 7.017, 19.751], [8.199, 3.657, 23.407], [4.102, 8.911, 23.83], [6.906, 8.909, 23.775], [5.538, 8.91, 22.3], [3.441, 7.449, 18.777], [10.79, 8.908, 22.311], [4.101, 1.908, 23.829], [10.958, 5.368, 20.153], [4.418, 3.657, 22.012], [8.368, 1.569, 15.945], [11.063, 7.04, 18.15], [0.795, 8.864, 20.136], [4.422, 7.158, 22.02], [8.5, 6.98, 18.042], [5.538, 1.909, 22.3], [8.202, 0.156, 23.407], [1.657, 1.909, 23.788], [10.789, 1.908, 22.312], [2.951, 3.656, 23.41], [7.163, 0.219, 19.76], [7.772, 8.78, 14.337], [9.671, 7.161, 22.015], [6.901, 5.408, 23.777], [2.951, 7.157, 23.411], [6.948, 7.156, 21.819], [1.7, 7.16, 21.826], [5.776, 3.482, 18.167], [4.421, 0.16, 22.013], [2.949, 1.941, 19.947], [9.207, 9.006, 16.458], [2.956, 0.157, 23.412], [3.3, 10.277, 18.828], [7.174, 7.108, 19.638], [3.299, 3.646, 18.169], [10.781, 0.074, 18.204], [5.806, 1.908, 20.218], [1.654, 5.412, 23.779], [5.922, 7.233, 18.022], [9.344, 5.41, 23.83], [5.535, 5.407, 22.302], [4.404, 5.448, 18.533], [6.905, 1.91, 23.774], [5.802, 8.856, 20.149], [5.795, 5.482, 20.069], [1.806, 3.63, 19.665], [8.336, 9.048, 19.524], [9.674, 0.157, 22.021], [1.7, 0.156, 21.831], [6.949, 0.157, 21.82], [9.691, 5.35, 18.43], [10.785, 5.411, 22.306], [6.481, 5.205, 16.004], [7.779, 0.53, 14.035], [7.417, 2.88, 13.782], [5.906, 0.928, 15.129], [3.926, 1.508, 16.649], [3.356, 8.238, 14.652], [1.005, 5.023, 14.824], [6.188, 7.328, 11.607], [1.376, 0.509, 14.176], [7.392, 0.999, 11.206], [4.641, 9.332, 16.332], [7.259, 7.334, 15.92], [9.918, 2.001, 17.297], [2.355, 3.758, 16.011], [9.316, 6.538, 15.303], [1.303, 7.458, 11.241], [1.283, 8.97, 15.048], [8.317, 5.321, 19.938], [6.678, 2.967, 15.912], [11.187, 3.937, 17.939]]}, "notes_on_the_results": {"known_limit": "Where our DFT code holds a lanthanide's 4f shell in the core, it uses pslibrary's PAW files with an added f projector. That projector was set by agreement with VASP, so a repeat in VASP isn't wholly independent. "}, "run_times": ["melt and quench of 2 cells with the learned potential PET-MAD, 64 runs (164 atoms): 2,140 to 5,360 s each on 4 vCPUs (AMD EPYC, Intel Xeon).", "r²SCAN relaxation in our DFT code, 128 runs (164 atoms): 125 to 1,209 s each on 16 vCPUs (AMD EPYC, Intel Xeon).", "HSE06 single point in our DFT code, 4 runs (164 atoms): 485 to 1,834 s each on 16 vCPUs (AMD EPYC, Intel Xeon)."]}